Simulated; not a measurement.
{"formula": "CuInHfS4", "space_group": "Imma", "property": "point defect", "of": {"defect": "In on Cu's site"}, "method": {"name": "HSE06 supercell at one k-point, with the atoms held where r²SCAN left them after a search in PBEsol, and corrected for its size", "program": "VASP 6.6.1, with our DFT code for the band gap and the permittivities, and pydefect 0.10.1 for the correction"}, "notes": ["VASP then ran HSE06 on three of the defect's structures and on the perfect cell, with the atoms held. Those are the states that were stable in r²SCAN or might become so, and the hybrid hasn't tested any other charge. The valence-band top is the perfect cell's highest level, moved by r²SCAN's step from its k-point to the true top, and the gap of 1.3 eV is HSE06's by our DFT code. These values leave out spin–orbit coupling, which hardly changes the ground state's gap.", "Only the nearest neighbours are listed, so longer bonds may be left out.", "A shallow level's depth isn't the hybrid's own, since the model takes its mass and permittivity from the study in r²SCAN.", "The remaining notes are on the crystal's structure and ground state.", "r²SCAN puts Cu's and Ag's filled d levels too high, so such a compound's gap is typically 0.6 to 1.1 eV too narrow, and can close."], "caution": "Some of these results are doubtful; see the notes after them.", "values": {"host_band_gap_eV": 1.3, "stable_charges": [2, 1, 0], "further_charges_may_be_stable": true, "transition_levels": [{"charges": "+2/+1", "above_valence_band_eV": 1.26, "below_conduction_band_eV": 0.04, "kind": "shallow donor"}, {"charges": "+1/0", "above_valence_band_eV": 1.29, "below_conduction_band_eV": 0.01, "kind": "shallow donor"}]}, "structure": {"cell": {"a": 7.321, "b": 7.398, "c": 10.643}, "sites": [["Cu", "4e", 0, 0.25, 0.6203], ["In", "4a", 0, 0, 0], ["Hf", "4c", 0.25, 0.25, 0.25], ["S", "8h", 0, 0.0093, 0.2546], ["S", "8i", 0.2469, 0.25, 0.0085]], "relaxed_in": "r²SCAN", "starting_structure": "a calculated one from the Alexandria database"}, "ground_state": {"method": "r²SCAN", "program": "our DFT code", "energy_above_hull_meV_per_atom": 26, "magnetic_order": "none"}, "notes_on_the_results": {"notes": ["Charges from +2 to 0 were calculated, in a supercell of 56 atoms whose images lie 10.4 Å apart. There, at one mean-value k-point, away from Γ, VASP relaxed ten defect structures with PBEsol, and then, with r²SCAN, the best at each charge that the defect held. A relaxation stops, often at its first step in the second functional, once it is predicted to gain under 4 meV more in the first or 8 meV in the second, and that gain is counted. One that runs out of steps may have up to 50 meV left. The size correction (after Kumagai and Oba) uses a static permittivity of 16 to 31 by axis, from our DFT code's perturbation theory with r²SCAN. That functional gives this crystal a direct gap of only 0.54 eV, so the permittivity is a rough one, from a coarse k-mesh that avoids the points of high symmetry.", "As the Fermi level rises through the gap, the defect's charge goes from +2 to +1, then 0. (+2/+1) is shallow: no deeper state of its electron was found, and a hydrogen-like model with a calculated band mass of 0.36 free-electron masses binds it by roughly 0.041 eV. (+1/0) is shallow: no deeper state of its electron was found, and a hydrogen-like model with a calculated band mass of 0.36 free-electron masses binds it by roughly 0.01 eV. No negative state was found to be stable in the gap.", "Counting from the valence-band top, the study from r²SCAN's energies, in the same gap, has (+2/+1) shallow, about 0.041 eV from the conduction-band bottom by a hydrogen-like model; (+1/0) shallow, about 0.01 eV from the conduction-band bottom by a hydrogen-like model.", "At a charge of +2, it has 4 S at 2.44 to 2.47 Å, where Cu had 4 S at 2.31 to 2.34 Å.", "No run was made at a negative charge, since the search stops where PBEsol shows no level of the defect's own for more electrons, so such a state isn't ruled out."], "on_the_method": {"known_error": "This sort of defect wasn't checked systematically, but donors' levels deeper than 0.1 eV were 0.3 eV from measured ones on average, and anion vacancies' 0.5 eV."}}, "run_times": {"this_property": ["Our DFT code, r²SCAN single point (14 atoms, 45 k-points): 16 s on 4 vCPUs (Intel Xeon).", "Our DFT code, HSE06 single point (14 atoms, 4×4×4 k-mesh): 1.7 min on 16 vCPUs (Intel Xeon).", "Our DFT code, r²SCAN single point with band energies (14 atoms, 4×4×4 k-mesh, bands at 4 k-points): 14 s on 4 vCPUs (Intel Xeon).", "Our DFT code, r²SCAN DFPT permittivity and Born charges with their ground state (14 atoms, 3×3×3 k-mesh): 4.8 min on 16 vCPUs (Intel Xeon).", "Our DFT code, r²SCAN DFPT Γ-point phonons with their ground state (14 atoms, 3×3×3 k-mesh): 13 min on 16 vCPUs (Intel Xeon).", "pydefect, finite-size charge corrections, 9 runs: 2 to 3 s each on 4 vCPUs, summing to 22 s.", "Its runs, timed or not, include those on the perfect crystal, and the semilocal search for the defect's structures."]}}